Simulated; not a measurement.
{"formula": "Ag8SnSe6", "space_group": "Pmn2_1", "property": "relaxed structure and ground state", "method": {"name": "revPBE", "program": "dft", "in_general": "The crystal is relaxed with density functional theory in a plane-wave PAW code, using revPBE, a GGA functional, with spin. DFT starts from a learned potential's guess (PET-MAD or PET-OMat) where that lies near the starting structure, and from the starting structure too where the guess goes far. A few collinear magnetic orders are tried wherever a moment survives, and the relaxation keeps the starting symmetry unless such an order lowers it. All this is at 0 K, for perfectly ordered crystals, without zero-point energy, spin–orbit coupling, a Hubbard U or long-range dispersion forces."}, "structure": {"cell": {"a": 8.106, "b": 8.087, "c": 11.574}, "sites": [["Ag", "2a", 0, 0.1185, 0], ["Ag", "2a", 0, 0.1773, 0.4268], ["Ag", "4b", 0.2376, 0.6619, 0.0938], ["Ag", "4b", 0.2151, 0.6157, 0.8345], ["Ag", "4b", 0.1914, 0.0038, 0.2262], ["Sn", "2a", 0, 0.7465, 0.4866], ["Se", "2a", 0, 0.2801, 0.2161], ["Se", "2a", 0, 0.5133, 0.6413], ["Se", "2a", 0, 0.7852, 0.9751], ["Se", "2a", 0, 1.0076, 0.6157], ["Se", "4b", 0.24, 0.2633, 0.861]], "relaxed_in": "revPBE", "starting_structure": "a measured one from the Crystallography Open Database", "before_relaxation": {"space_group": "Pmn2_1", "cell": {"a": 7.917, "b": 7.822, "c": 11.045}, "sites": [["Ag", "2a", 0, 0.1106, 0], ["Ag", "2a", 0, 0.2229, 0.4368], ["Ag", "4b", 0.1839, 0.6562, 0.1106], ["Ag", "4b", 0.2044, 0.6023, 0.8099], ["Ag", "4b", 0.2058, 0.0287, 0.2284], ["Sn", "2a", 0, 0.7501, 0.4726], ["Se", "2a", 0, 0.303, 0.1999], ["Se", "2a", 0, 0.497, 0.6628], ["Se", "2a", 0, 0.784, 0.9569], ["Se", "2a", 0, 0.992, 0.6109], ["Se", "4b", 0.2387, 0.2485, 0.8506]]}}, "values": {"volume_Å3_per_atom": 25.29, "density_g_per_cm3": 6.37, "formation_energy_eV_per_atom": -0.143, "band_gap_eV": 0.06, "least_direct_gap_eV": 0.06, "magnetic_order": "none"}, "measured": ["The calculation began from the structure of COD 1509989 (Gulay et al., Journal of Alloys and Compounds, 2002, doi:10.1016/S0925-8388(01)01970-3)."], "notes_on_the_results": {"notes": ["Relaxed Ag₈SnSe₆: space group Pmn2_1, 30 atoms in the primitive cell, 25.29 Å³ per atom, 6.37 g/cm³", "Neighbours: Ag1 has 4 Se (1 at 2.71, 2 at 2.78 and 1 at 2.82 Å) and 2 Ag at 3.18 Å [AgSe₄, with angles of 89, 109, 111 and 124°]. Ag2 has 2 Se at 2.58 Å (167° apart) and 6 Ag (2 at 3.05, 2 at 3.13 and 2 at 3.15 Å). Ag3 has 4 Se (2 at 2.57 to 2.61 and 2 at 3.16 to 3.43 Å, the nearest two 159° apart) and 3 Ag (1 at 3.03, 1 at 3.15 and 1 at 3.18 Å) [AgSe₄, with angles of 75 to 159°; 1 more Se at 3.91 Å]. Ag4 has 4 Se at 2.75 to 2.95 Å and 4 Ag at 3.03 to 3.49 Å. Ag5 has 3 Se (2 at 2.72 and 1 at 2.81 Å) and 5 Ag at 3.10 to 3.41 Å. Sn has 4 Se (2 at 2.56, 1 at 2.59 and 1 at 2.60 Å) [SnSe₄ tetrahedron, angles 101 to 112°]. Se1 has 6 Ag at 2.58 to 2.82 Å. Se2 has 1 Sn at 2.60 Å and 4 Ag (2 at 2.61 and 2 at 2.95 Å). Se3 has 5 Ag (2 at 2.57, 1 at 2.71 and 2 at 2.75 Å). Se4 has 5 Ag (1 at 2.58, 2 at 2.81 and 2 at 3.43 Å) and 1 Sn at 2.59 Å. Se5 has 1 Sn at 2.56 Å and 4 Ag at 2.72 to 3.16 Å. The shortest Ag–Sn distance is 3.55 Å.", "DFT ends in this structure both from the starting structure and from a learned potential's guess.", "Formation energy: −0.143 eV per atom, from fcc Ag (space group Fm-3m), grey Sn (space group Fd-3m) and trigonal Se (space group P3_121).", "Magnetism: no moments. No lower state came from starting with parallel spins.", "Band gap (revPBE): 0.06 eV, direct, at Γ."]}, "run_times": {"this_calculation": ["The learned potential PET-MAD, first guess at the structure, which DFT may not use (30 atoms): 13 s on 4 vCPUs (AMD EPYC).", "revPBE single point, 3 runs (30 atoms): from 61 s (54 k-points, light settings) to 84 s (3×3×3 k-mesh, spin-polarised) on 4 vCPUs (AMD EPYC), summing to 3.7 min.", "revPBE single point, 3 runs (30 atoms): from 38 s (54 k-points, spin-polarised, light settings) to 48 s (108 k-points) on 16 vCPUs, summing to 2.1 min.", "revPBE relaxation, 2 runs (30 atoms): 46 s (24 k-points, 7 steps) and 1.7 min (72 k-points, 8 steps) on 16 vCPUs.", "revPBE single point with band energies, 4 runs (30 atoms, 72 k-points): from 31 s (bands at 5 k-points) to 1.9 min (bands at 90 k-points) on 16 vCPUs (Intel Xeon), summing to 3.8 min.", "Together these used 2.5 vCPU-hours."]}}